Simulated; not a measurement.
{"formula": "SrPd3B", "space_group": "I4mm", "property": "Bader charges", "method": {"name": "r²SCAN, with Bader's analysis of the density", "program": "our DFT code", "known_error": "In our tests on over 100 crystals, our DFT code's and VASP's mean charges of an element differed by 0.01 e in the median, and by about 0.3 e at most, in perchlorates, where our DFT code's match a calculation with all the electrons."}, "notes": ["Sites are numbered by element in the order of the structure's list, and are given only where an element's atoms differ by 0.05 e or more.", "A Bader charge is not an oxidation state: in a salt it's usually smaller, and in an alloy it also counts how the atoms share the space.", "Our own script averages the atoms' charges, and gives any maximum of the density on a bond between two like atoms of a non-metal or metalloid to those atoms.", "Electrons between the atoms, as in an electride, count as an atom's unless the density has a maximum there."], "structure": {"cell": {"a": 4.089, "c": 9.897}, "sites": [["Sr", "2a", 0, 0, 0], ["Pd", "2a", 0, 0, 0.4505], ["Pd", "4b", 0, 0.5, 0.2438], ["B", "2a", 0, 0, 0.6618]], "relaxed_in": "r²SCAN", "starting_structure": "a calculated one from the Alexandria database"}, "values": {"mean_charges_e": {"Sr": 1.36, "Pd": -0.46, "B": 0.01}, "charges_of_unlike_sites_e": {"Pd1": -0.59, "Pd2": -0.39}, "mean_basin_volumes_Å3": {"Sr": 16.0, "Pd": 19.3, "B": 8.9}}, "ground_state": {"method": "r²SCAN", "program": "our DFT code", "energy_above_hull_meV_per_atom": 91, "magnetic_order": "none"}, "run_times": {"this_property": ["Our DFT code, r²SCAN single point with Bader charges (5 atoms, 1,125 k-points): 17 s on 4 vCPUs (Intel Xeon)."]}}